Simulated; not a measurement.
{"formula": "SrCu3Hf4O12", "space_group": "Im-3", "property": "band gap", "method": {"name": "HSE06, without phonons or spin–orbit coupling, but for the values that name the coupling", "program": "dft", "known_error": "In our tests on nine magnetic oxides of copper, HSE06's gap was always wider than the measured one, by 1.4 eV on average."}, "notes": ["Whether the gap is direct is judged in the zone of the magnetic cell, which is twice as large as the crystal's primitive cell and folds its bands.", "Excitations within a partly filled d shell can absorb light far below this gap.", "That is with the moments along c, and is only an estimate, since a magnet's band edges may be other states in the two methods.", "The remaining notes are on the crystal's structure and ground state.", "r²SCAN can choose the wrong magnetic order, or give one to a crystal that really has none."], "values": {"band_gap_eV": 3.8, "gap_type": "indirect", "least_direct_gap_eV": 3.9, "band_gap_with_spin_orbit_eV": 3.78, "sizes_of_the_largest_moments_within_atomic_spheres_μB": {"Cu": 0.74}}, "structure": {"cell": {"a": 7.759}, "sites": [["Sr", "2a", 0, 0, 0], ["Cu", "6b", 0, 0.5, 0.5], ["Hf", "8c", 0.25, 0.25, 0.25], ["O", "24g", 0, 0.1703, 0.309]], "relaxed_in": "r²SCAN", "starting_structure": "a calculated one from the Alexandria database"}, "ground_state": {"method": "r²SCAN", "program": "dft", "energy_above_hull_meV_per_atom": 52, "band_gap_eV": 1.61, "band_gap_with_spin_orbit_eV": 1.6, "magnetic_order": "antiferromagnetic"}, "notes_on_the_results": {"notes": ["The gap with spin–orbit coupling is HSE06's, less the 0.02 eV that the coupling takes from the gap in r²SCAN on this structure."]}, "run_times": {"this_property": ["HSE06 single point with band energies (40 atoms, 3×3×3 k-mesh, bands at 3 k-points, spin-polarised): 68 s on 32 vCPUs (AMD EPYC)."]}}